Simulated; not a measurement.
{"formula": "TaPd2Au", "space_group": "Pmmm", "property": "Bader charges", "method": {"name": "r²SCAN, with Bader's analysis of the density", "program": "our DFT code", "known_error": "In our tests on over 100 crystals, our DFT code's and VASP's mean charges of an element differed by 0.01 e in the median, and by about 0.3 e at most, in perchlorates, where our DFT code's match a calculation with all the electrons."}, "notes": ["A Bader charge is not an oxidation state: in a salt it's usually smaller, and in an alloy it also counts how the atoms share the space.", "Our own script averages the atoms' charges, and gives any maximum of the density on a bond between two like atoms of a non-metal or metalloid to those atoms.", "Electrons between the atoms, as in an electride, count as an atom's unless the density has a maximum there.", "The values leave out spin–orbit coupling."], "structure": {"cell": {"a": 2.883, "b": 3.892, "c": 5.706}, "sites": [["Ta", "1a", 0, 0, 0], ["Pd", "2t", 0.5, 0.5, 0.2421], ["Au", "1c", 0, 0, 0.5]], "relaxed_in": "r²SCAN", "starting_structure": "a calculated one from the Alexandria database"}, "values": {"mean_charges_e": {"Ta": 1.35, "Pd": -0.46, "Au": -0.43}, "mean_basin_volumes_Å3": {"Ta": 13.7, "Pd": 16.1, "Au": 18.0}}, "ground_state": {"method": "r²SCAN", "program": "our DFT code", "energy_above_hull_meV_per_atom": 78, "magnetic_order": "none"}, "repeats": [{"of": "Bader's analysis", "report": ["The program critic2 divided VASP's r²SCAN density of our DFT code's structure among the atoms by Bader's method.", "Bader charges, in e, as each element's mean: Ta +1.33, Pd −0.45 and Au −0.42."]}], "run_times": {"this_property": ["Our DFT code, r²SCAN single point with Bader charges (4 atoms, 3,072 k-points): 31 s on 4 vCPUs (AMD EPYC)."]}}